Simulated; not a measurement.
{"material": "CuAl on AlGaSb₂(110)", "family": "metallic compounds on III–V and II–VI semiconductors", "design": {"semiconductor": "AlGaSb2", "face": "(110)", "contact": "CuAl"}, "name": "CuAl on AlGaSb₂(110)", "semiconductor": "AlGaSb2", "semiconductor_face": "(110)", "contact": "CuAl", "contact_structure": "relaxed from COD 9017528", "contact_space_group": "C2/m", "spin": "none, so any magnetic order is left out", "terminating_element": null, "segregated_element": null, "method": "Periodic cells of alternating semiconductor and contact, each with two interfaces and its own orientation of the contact, which takes the strain. The learned potential PET-MAD chose each cell's endings and arrangement. Our DFT code then relaxed all but the semiconductor's middle in r²SCAN (PAW, 480 eV). A barrier joins r²SCAN's Fermi level to the bulk's HSE06 band edges through the electrostatic potential in that middle, with spin–orbit coupling in the valence edge. It and the interface energy are means of the cell's two interfaces. The interface energy is against the bulk semiconductor and the strained contact, whose strain energy is the learned potential's, at the chemical potentials given, which are in the middle of any range that is left free, and against the pure element for any added atoms. That with no reservoir has each cell at the potentials that favour it least, of those that the two crystals allow with the difference between the two mixed elements held as given. A relaxation has settled once its forces are under 0.12 eV/Å and the next step promises under 0.03 eV, or once they are under 0.35 eV/Å and two steps have gained under 0.03 eV.", "check_against_measurements": {"summary": "This method failed its comparison with measurements on such contacts. Against 47 published barriers of cleanly laid contacts on III–V crystals, nearly all pure metals and two on an antimony-covered face, it was 0.30 eV off (root mean square), and 0.19 eV too low on average. The difference between two contacts on one crystal was 0.22 eV off, which is worse than the 0.17 eV of predicting none, though the difference between two semiconductors under one metal did beat that. These compounds, the ordered alloys and interface energies are unchecked. So these values are this method's, and aren't known to be a real contact's.", "properties": {}}, "notes": ["every interface is clean and at 0 K; the search lets the outer 3 to 4 Å of each crystal mix, which for a reactive metal can take up most or all of the contact, as that may be only 11 Å thick", "the search is short and can miss the lowest arrangement, and the barriers have no image lowering or band bending", "the k-mesh is shifted to leave out the zone's centre, so states at a band's very edge aren't sampled; a negative barrier means that the Fermi level lies in the band, and its size is rough", "VASP supplied the band edges' small steps from the k-mesh to the true extrema, and the spin–orbit shift", "the two mixed elements' chemical potentials differ as the energies of formation of AlSb and GaSb do, or as nearly as the contact allows", "AlGaSb₂ is an ordered crystal, which stands for the alloy with equal parts", "a parent compound's calculated gap is 0.2 to 0.4 eV too narrow, so this crystal's is probably narrower than the real alloy's"], "electron_barrier_eV": 0.49, "hole_barrier_eV": 0.35, "hse06_band_gap_eV": 0.85, "interface_energy_J_per_m2": 1.12, "interface_energy_with_no_reservoir_J_per_m2": 1.13, "values_are": "means over the cells", "cells_without_a_result": 0, "barrier_standard_error_eV": 0.07, "barrier_standard_error_is": "from the 0.14 eV by which such a contact's cells usually scatter", "chemical_potentials_against_the_elements_eV": {"Al": -0.27, "Ga": -0.2, "Sb": -0.26, "Cu": -0.2}, "cells": [{"contact_face": "(310)", "contact_strains_percent": [5.4, -5.2], "area_angstrom2": 107.2, "formula": "Al78Cu50Ga24Sb52", "electron_barrier_eV": 0.54, "hole_barrier_eV": 0.31, "interface_energy_J_per_m2": 1.13, "k_mesh": [4, 2, 1], "largest_force_eV_per_angstrom": 0.049, "relaxation_settled": true, "thickest_mixed_layer_angstrom": 0.5, "contact_atoms": 100, "contact_atoms_over_3.6_angstrom_from_the_semiconductors": 62, "structure_from_the_learned_potential": {"lattice_angstrom": [[-8.716, 0.0, 0.0], [-4.358, -12.304, 0.0], [-0.374, -4.147, 41.132]], "species": ["Cu", "Cu", "Al", "Al", "Cu", "Cu", "Cu", "Cu", "Al", "Al", "Al", "Al", "Al", "Al", "Cu", "Cu", "Cu", "Cu", "Al", "Al", "Cu", "Cu", "Al", "Al", "Cu", "Cu", "Al", "Cu", "Al", "Sb", "Al", "Sb", "Sb", "Al", "Sb", "Sb", "Sb", "Ga", "Ga", "Ga", "Sb", "Sb", "Ga", "Al", "Al", "Sb", "Sb", "Sb", "Sb", "Al", "Al", "Sb", "Sb", "Ga", "Ga", "Ga", "Sb", "Ga", "Sb", "Sb", "Al", "Sb", "Al", "Sb", "Al", "Sb", "Al", "Ga", "Sb", "Ga", "Sb", "Ga", "Sb", "Ga", "Sb", "Sb", "Al", "Sb", "Al", "Sb", "Al", "Sb", "Al", "Ga", "Sb", "Ga", "Sb", "Ga", "Sb", "Ga", "Sb", "Sb", "Al", "Sb", "Al", "Sb", "Al", "Sb", "Al", "Ga", "Sb", "Ga", "Sb", "Ga", "Sb", "Ga", "Sb", "Sb", "Sb", "Sb", "Sb", "Al", "Al", "Al", "Al", "Ga", "Ga", "Ga", "Ga", "Sb", "Sb", "Sb", "Sb", "Sb", "Sb", "Sb", "Sb", "Al", "Al", "Al", "Cu", "Al", "Al", "Al", "Al", "Al", "Al", "Al", "Cu", "Cu", "Cu", "Cu", "Al", "Al", "Cu", "Cu", "Al", "Al", "Cu", "Cu", "Cu", "Cu", "Al", "Al", "Al", "Al", "Al", "Al", "Cu", "Cu", "Cu", "Cu", "Al", "Al", "Cu", "Cu", "Al", "Al", "Cu", "Cu", "Cu", "Cu", "Al", "Al", "Al", "Al", "Al", "Al", "Cu", "Cu", "Cu", "Cu", "Al", "Al", "Cu", "Cu", "Al", "Al", "Cu", "Cu", "Cu", "Cu", "Al", "Al", "Al", "Al", "Al", "Al", "Cu", "Cu", "Cu", "Cu", "Al", "Al"], "cartesian_positions_angstrom": [[-3.798, -0.623, -18.455], [-10.308, -6.775, -18.372], [-7.818, -6.424, -18.104], [-1.328, -0.37, -18.095], [-12.228, -11.251, -17.932], [-5.621, -5.113, -17.924], [-9.538, -11.089, -17.649], [-3.019, -4.985, -17.507], [-4.215, -2.873, -17.373], [-10.723, -9.004, -17.324], [-1.315, -3.114, -17.174], [-7.748, -9.126, -17.133], [-6.989, -3.251, -17.122], [-4.797, -9.42, -17.032], [-8.081, -1.134, -16.722], [-5.906, -7.304, -16.69], [-5.495, -1.057, -16.435], [-3.347, -7.25, -16.388], [-7.696, -11.908, -16.145], [-9.732, -5.777, -16.097], [-5.196, -11.558, -15.887], [-7.238, -5.35, -15.845], [-11.273, -11.328, -15.625], [-4.704, -5.242, -15.566], [-9.128, -9.988, -15.409], [-8.714, -3.47, -15.179], [-1.664, -1.494, -15.111], [-2.595, -3.868, -15.109], [-6.519, -9.707, -14.651], [-8.643, -7.58, -14.256], [-6.332, -3.551, -14.212], [-4.252, -1.624, -14.171], [-4.573, -7.718, -14.094], [-11.0, -9.12, -14.079], [-7.989, -1.152, -13.979], [-2.182, -4.561, -12.409], [-6.559, -10.725, -12.095], [-8.728, -12.274, -11.996], [-8.802, -6.153, -11.937], [-4.31, -6.108, -11.902], [-10.837, -10.614, -11.832], [-6.552, -4.685, -11.84], [-4.318, -12.104, -11.744], [-2.196, -3.151, -10.038], [-6.543, -9.201, -9.873], [-4.335, -1.548, -9.841], [-8.754, -1.564, -9.784], [-4.335, -7.697, -9.772], [-8.705, -7.652, -9.749], [-6.535, -3.04, -9.772], [-10.856, -9.178, -9.644], [-2.18, -4.563, -7.71], [-6.544, -10.738, -7.667], [-4.33, -0.019, -7.64], [-0.039, -0.005, -7.617], [-4.342, -6.128, -7.617], [-6.522, -4.596, -7.612], [-8.718, -6.098, -7.595], [-10.894, -10.822, -7.578], [-8.716, -7.684, -5.448], [-10.896, -9.228, -5.448], [-4.358, -7.684, -5.448], [-6.537, -9.228, -5.448], [-4.358, -1.532, -5.448], [-6.537, -3.076, -5.448], [-8.716, -1.532, -5.448], [-2.179, -3.076, -5.448], [-8.716, -6.152, -3.269], [-10.896, -10.772, -3.269], [-4.358, -6.152, -3.269], [-6.537, -10.772, -3.269], [-4.358, 0.0, -3.269], [-6.537, -4.62, -3.269], [0.0, 0.0, -3.269], [-2.179, -4.62, -3.269], [-8.716, -7.684, -1.09], [-10.896, -9.228, -1.09], [-4.358, -7.684, -1.09], [-6.537, -9.228, -1.09], [-4.358, -1.532, -1.09], [-6.537, -3.076, -1.09], [-8.716, -1.532, -1.09], [-2.179, -3.076, -1.09], [-8.716, -6.152, 1.09], [-10.896, -10.772, 1.09], [-4.358, -6.152, 1.09], [-6.537, -10.772, 1.09], [-4.358, 0.0, 1.09], [-6.537, -4.62, 1.09], [0.0, 0.0, 1.09], [-2.179, -4.62, 1.09], [-8.716, -7.684, 3.269], [-10.896, -9.228, 3.269], [-4.358, -7.684, 3.269], [-6.537, -9.228, 3.269], [-4.358, -1.532, 3.269], [-6.537, -3.076, 3.269], [-8.716, -1.532, 3.269], [-2.179, -3.076, 3.269], [-8.716, -6.152, 5.448], [-10.896, -10.772, 5.448], [-4.358, -6.152, 5.448], [-6.537, -10.772, 5.448], [-4.358, 0.0, 5.448], [-6.537, -4.62, 5.448], [0.0, 0.0, 5.448], [-2.179, -4.62, 5.448], [-4.377, -7.777, 7.546], [-4.341, -1.566, 7.556], [-8.716, -7.724, 7.593], [-8.718, -1.525, 7.618], [-2.167, -3.082, 7.633], [-6.528, -3.077, 7.652], [-10.898, -9.283, 7.679], [-6.559, -9.306, 7.724], [-8.66, -6.005, 9.595], [-4.35, -6.238, 9.665], [-4.347, -0.02, 9.679], [-0.076, 0.012, 9.806], [-2.226, -4.646, 9.798], [-6.437, -4.579, 9.866], [-10.875, -10.823, 9.885], [-6.623, -10.688, 10.085], [-8.757, -1.912, 11.725], [-3.98, -7.871, 11.73], [-8.538, -7.336, 11.835], [-4.386, -1.523, 11.858], [-2.324, -3.35, 12.162], [-10.524, -9.491, 12.251], [-6.48, -3.29, 12.346], [-7.859, -9.788, 12.425], [-5.388, -9.878, 12.857], [-0.478, -0.082, 13.593], [-7.009, -6.046, 13.639], [-7.625, -12.002, 13.635], [-9.993, -6.079, 13.77], [-3.976, -6.498, 14.0], [-6.108, -0.371, 14.031], [-11.93, -10.59, 14.178], [-5.356, -4.419, 14.266], [-9.368, -10.359, 14.363], [-2.72, -4.229, 14.412], [-9.393, -2.785, 14.66], [-7.178, -8.888, 14.686], [-6.789, -2.584, 14.989], [-4.62, -8.741, 15.092], [-10.824, -8.323, 15.224], [-4.244, -2.205, 15.228], [-2.016, -0.764, 15.492], [-8.498, -6.898, 15.567], [-5.922, -6.788, 15.749], [-8.116, -0.661, 15.766], [-4.928, -10.901, 16.194], [-7.067, -4.716, 16.243], [-10.698, -11.001, 16.307], [-4.12, -4.867, 16.319], [-7.789, -11.312, 16.379], [-9.886, -5.142, 16.446], [-8.882, -9.179, 16.691], [-2.334, -3.031, 16.719], [-6.248, -9.037, 17.048], [-8.413, -2.888, 17.02], [-6.21, -1.496, 17.218], [-4.032, -7.647, 17.244], [-10.254, -7.369, 17.583], [-3.721, -1.214, 17.562], [-7.746, -7.061, 17.905], [-1.217, -0.91, 17.869], [-12.077, -11.839, 18.105], [-5.533, -5.687, 18.11], [-2.923, -5.517, 18.398], [-9.456, -11.663, 18.375], [-4.038, -3.401, 18.75], [-10.572, -9.562, 18.747], [-7.66, -9.788, 18.834], [-9.831, -3.613, 18.846], [-6.88, -3.869, 18.959], [-4.708, -10.025, 18.944], [-8.022, -1.775, 19.321], [-5.846, -7.936, 19.341], [-3.202, -7.774, 19.605], [-5.393, -1.602, 19.594], [-3.177, -0.209, 19.809], [-9.714, -6.351, 19.81], [-7.216, -6.075, 20.145], [-5.03, -12.226, 20.132], [-4.719, -5.801, 20.458], [-11.249, -11.924, 20.473], [-9.05, -10.525, 20.66], [-2.517, -4.373, 20.667], [-8.599, -4.222, 20.93], [-6.417, -10.376, 20.934], [-1.022, -2.124, 21.311], [-7.547, -8.278, 21.307], [-4.582, -8.547, 21.408], [-6.8, -2.35, 21.41], [-3.843, -2.558, 21.525], [-10.397, -8.739, 21.543], [-4.976, -0.467, 21.875], [-2.809, -6.634, 21.856], [-8.922, -6.483, 22.165], [-2.357, -0.308, 22.164], [-4.491, -11.233, 22.393], [-6.688, -5.061, 22.381]]}, "structure_relaxed_in_r2scan": {"lattice_angstrom": [[-8.716, 0.0, 0.0], [-4.358, -12.304, 0.0], [-0.358, -4.118, 41.156]], "species": ["Cu", "Cu", "Al", "Al", "Cu", "Cu", "Cu", "Cu", "Al", "Al", "Al", "Al", "Al", "Al", "Cu", "Cu", "Cu", "Cu", "Al", "Al", "Cu", "Cu", "Al", "Al", "Cu", "Cu", "Al", "Cu", "Al", "Sb", "Al", "Sb", "Sb", "Al", "Sb", "Sb", "Sb", "Ga", "Ga", "Ga", "Sb", "Sb", "Ga", "Al", "Al", "Sb", "Sb", "Sb", "Sb", "Al", "Al", "Sb", "Sb", "Ga", "Ga", "Ga", "Sb", "Ga", "Sb", "Sb", "Al", "Sb", "Al", "Sb", "Al", "Sb", "Al", "Ga", "Sb", "Ga", "Sb", "Ga", "Sb", "Ga", "Sb", "Sb", "Al", "Sb", "Al", "Sb", "Al", "Sb", "Al", "Ga", "Sb", "Ga", "Sb", "Ga", "Sb", "Ga", "Sb", "Sb", "Al", "Sb", "Al", "Sb", "Al", "Sb", "Al", "Ga", "Sb", "Ga", "Sb", "Ga", "Sb", "Ga", "Sb", "Sb", "Sb", "Sb", "Sb", "Al", "Al", "Al", "Al", "Ga", "Ga", "Ga", "Ga", "Sb", "Sb", "Sb", "Sb", "Sb", "Sb", "Sb", "Sb", "Al", "Al", "Al", "Cu", "Al", "Al", "Al", "Al", "Al", "Al", "Al", "Cu", "Cu", "Cu", "Cu", "Al", "Al", "Cu", "Cu", "Al", "Al", "Cu", "Cu", "Cu", "Cu", "Al", "Al", "Al", "Al", "Al", "Al", "Cu", "Cu", "Cu", "Cu", "Al", "Al", "Cu", "Cu", "Al", "Al", "Cu", "Cu", "Cu", "Cu", "Al", "Al", "Al", "Al", "Al", "Al", "Cu", "Cu", "Cu", "Cu", "Al", "Al", "Cu", "Cu", "Al", "Al", "Cu", "Cu", "Cu", "Cu", "Al", "Al", "Al", "Al", "Al", "Al", "Cu", "Cu", "Cu", "Cu", "Al", "Al"], "cartesian_positions_angstrom": [[-3.79, -0.627, -18.467], [-10.308, -6.793, -18.378], [-7.817, -6.448, -18.13], [-1.329, -0.379, -18.086], [-12.234, -11.248, -17.952], [-5.623, -5.108, -17.938], [-9.526, -11.088, -17.69], [-3.003, -4.979, -17.519], [-4.181, -2.868, -17.367], [-10.731, -9.024, -17.347], [-1.279, -3.114, -17.199], [-7.753, -9.108, -17.173], [-6.957, -3.221, -17.158], [-4.803, -9.424, -17.051], [-8.077, -1.136, -16.752], [-5.909, -7.301, -16.74], [-5.467, -1.039, -16.48], [-3.345, -7.244, -16.433], [-7.708, -11.879, -16.13], [-9.709, -5.786, -16.085], [-5.191, -11.544, -15.875], [-7.205, -5.318, -15.891], [-11.264, -11.368, -15.651], [-4.671, -5.25, -15.58], [-9.147, -9.964, -15.449], [-8.682, -3.44, -15.218], [-1.674, -1.484, -15.14], [-2.548, -3.868, -15.113], [-6.545, -9.716, -14.676], [-8.681, -7.613, -14.201], [-6.363, -3.574, -14.207], [-4.308, -1.672, -14.188], [-4.564, -7.72, -14.097], [-10.998, -9.154, -14.055], [-8.012, -1.143, -13.962], [-2.182, -4.554, -12.403], [-6.58, -10.704, -12.098], [-8.741, -12.28, -12.008], [-8.815, -6.161, -11.905], [-4.294, -6.112, -11.905], [-10.872, -10.646, -11.828], [-6.558, -4.712, -11.834], [-4.369, -12.098, -11.718], [-2.203, -3.139, -10.03], [-6.549, -9.201, -9.861], [-4.342, -1.532, -9.842], [-8.757, -1.564, -9.771], [-4.343, -7.69, -9.767], [-8.721, -7.655, -9.729], [-6.535, -3.043, -9.773], [-10.872, -9.192, -9.642], [-2.189, -4.578, -7.711], [-6.546, -10.75, -7.66], [-4.331, -0.023, -7.637], [-0.037, -0.008, -7.612], [-4.351, -6.134, -7.613], [-6.529, -4.604, -7.61], [-8.723, -6.1, -7.589], [-10.895, -10.831, -7.571], [-8.716, -7.684, -5.448], [-10.896, -9.228, -5.448], [-4.358, -7.684, -5.448], [-6.537, -9.228, -5.448], [-4.358, -1.532, -5.448], [-6.537, -3.076, -5.448], [-8.716, -1.532, -5.448], [-2.179, -3.076, -5.448], [-8.716, -6.152, -3.269], [-10.896, -10.772, -3.269], [-4.358, -6.152, -3.269], [-6.537, -10.772, -3.269], [-4.358, 0.0, -3.269], [-6.537, -4.62, -3.269], [0.0, 0.0, -3.269], [-2.179, -4.62, -3.269], [-8.716, -7.684, -1.09], [-10.896, -9.228, -1.09], [-4.358, -7.684, -1.09], [-6.537, -9.228, -1.09], [-4.358, -1.532, -1.09], [-6.537, -3.076, -1.09], [-8.716, -1.532, -1.09], [-2.179, -3.076, -1.09], [-8.716, -6.152, 1.09], [-10.896, -10.772, 1.09], [-4.358, -6.152, 1.09], [-6.537, -10.772, 1.09], [-4.358, 0.0, 1.09], [-6.537, -4.62, 1.09], [0.0, 0.0, 1.09], [-2.179, -4.62, 1.09], [-8.716, -7.684, 3.269], [-10.896, -9.228, 3.269], [-4.358, -7.684, 3.269], [-6.537, -9.228, 3.269], [-4.358, -1.532, 3.269], [-6.537, -3.076, 3.269], [-8.716, -1.532, 3.269], [-2.179, -3.076, 3.269], [-8.716, -6.152, 5.448], [-10.896, -10.772, 5.448], [-4.358, -6.152, 5.448], [-6.537, -10.772, 5.448], [-4.358, 0.0, 5.448], [-6.537, -4.62, 5.448], [0.0, 0.0, 5.448], [-2.179, -4.62, 5.448], [-4.384, -7.769, 7.537], [-4.343, -1.565, 7.542], [-8.726, -7.714, 7.594], [-8.732, -1.513, 7.625], [-2.176, -3.086, 7.639], [-6.533, -3.068, 7.648], [-10.907, -9.277, 7.676], [-6.566, -9.29, 7.712], [-8.67, -5.989, 9.586], [-4.357, -6.261, 9.666], [-4.346, -0.017, 9.65], [-0.096, 0.014, 9.825], [-2.248, -4.661, 9.806], [-6.436, -4.589, 9.856], [-10.89, -10.844, 9.874], [-6.657, -10.674, 10.073], [-8.766, -1.942, 11.733], [-3.941, -7.91, 11.734], [-8.54, -7.311, 11.86], [-4.385, -1.527, 11.818], [-2.354, -3.353, 12.178], [-10.493, -9.563, 12.246], [-6.455, -3.308, 12.336], [-7.833, -9.78, 12.433], [-5.375, -9.866, 12.892], [-0.484, -0.09, 13.591], [-7.028, -6.03, 13.661], [-7.639, -12.013, 13.61], [-10.003, -6.113, 13.808], [-3.988, -6.502, 14.001], [-6.08, -0.379, 14.108], [-11.934, -10.605, 14.196], [-5.365, -4.422, 14.275], [-9.365, -10.398, 14.365], [-2.713, -4.258, 14.414], [-9.427, -2.749, 14.665], [-7.184, -8.898, 14.703], [-6.782, -2.592, 15.01], [-4.608, -8.75, 15.122], [-10.816, -8.352, 15.213], [-4.232, -2.247, 15.22], [-2.016, -0.733, 15.505], [-8.491, -6.896, 15.586], [-5.92, -6.799, 15.754], [-8.13, -0.665, 15.78], [-4.953, -10.915, 16.208], [-7.059, -4.732, 16.276], [-10.73, -10.972, 16.333], [-4.115, -4.878, 16.319], [-7.86, -11.335, 16.347], [-9.888, -5.119, 16.423], [-8.874, -9.173, 16.692], [-2.339, -3.013, 16.729], [-6.231, -9.022, 17.058], [-8.421, -2.904, 17.003], [-6.231, -1.473, 17.222], [-4.038, -7.626, 17.252], [-10.256, -7.358, 17.568], [-3.732, -1.225, 17.563], [-7.749, -7.073, 17.928], [-1.216, -0.92, 17.868], [-12.086, -11.819, 18.131], [-5.541, -5.671, 18.128], [-2.923, -5.537, 18.412], [-9.455, -11.672, 18.377], [-4.039, -3.419, 18.759], [-10.547, -9.558, 18.759], [-7.637, -9.808, 18.831], [-9.835, -3.619, 18.844], [-6.861, -3.842, 18.964], [-4.696, -9.994, 18.934], [-8.019, -1.759, 19.316], [-5.833, -7.913, 19.352], [-3.189, -7.789, 19.61], [-5.388, -1.615, 19.582], [-3.183, -0.191, 19.803], [-9.711, -6.345, 19.808], [-7.211, -6.073, 20.158], [-5.028, -12.217, 20.126], [-4.711, -5.802, 20.474], [-11.241, -11.932, 20.492], [-9.048, -10.492, 20.663], [-2.506, -4.342, 20.691], [-8.593, -4.222, 20.923], [-6.408, -10.378, 20.948], [-1.009, -2.134, 21.321], [-7.544, -8.296, 21.304], [-4.574, -8.526, 21.418], [-6.793, -2.33, 21.406], [-3.83, -2.526, 21.515], [-10.395, -8.726, 21.551], [-4.96, -0.439, 21.854], [-2.784, -6.604, 21.856], [-8.888, -6.479, 22.15], [-2.33, -0.317, 22.141], [-4.486, -11.204, 22.392], [-6.675, -5.011, 22.379]]}}, {"contact_face": "(310)", "contact_strains_percent": [5.4, -5.2], "area_angstrom2": 107.2, "formula": "Al77Cu49Ga24Sb53", "electron_barrier_eV": 0.61, "hole_barrier_eV": 0.23, "interface_energy_J_per_m2": 1.18, "k_mesh": [4, 2, 1], "largest_force_eV_per_angstrom": 0.071, "relaxation_settled": true, "thickest_mixed_layer_angstrom": 0.3, "contact_atoms": 98, "contact_atoms_over_3.6_angstrom_from_the_semiconductors": 63, "structure_from_the_learned_potential": {"lattice_angstrom": [[-8.716, 0.0, 0.0], [-4.358, -12.304, 0.0], [4.321, 4.944, 41.346]], "species": ["Cu", "Cu", "Cu", "Cu", "Al", "Al", "Cu", "Cu", "Al", "Al", "Cu", "Cu", "Cu", "Cu", "Al", "Al", "Al", "Al", "Al", "Al", "Cu", "Cu", "Cu", "Cu", "Al", "Al", "Al", "Cu", "Al", "Al", "Sb", "Al", "Sb", "Sb", "Sb", "Sb", "Sb", "Sb", "Ga", "Ga", "Sb", "Ga", "Ga", "Al", "Al", "Al", "Sb", "Sb", "Al", "Sb", "Sb", "Sb", "Sb", "Sb", "Ga", "Sb", "Ga", "Ga", "Ga", "Sb", "Al", "Sb", "Al", "Sb", "Al", "Sb", "Al", "Ga", "Sb", "Ga", "Sb", "Ga", "Sb", "Ga", "Sb", "Sb", "Al", "Sb", "Al", "Sb", "Al", "Sb", "Al", "Ga", "Sb", "Ga", "Sb", "Ga", "Sb", "Ga", "Sb", "Sb", "Al", "Sb", "Al", "Sb", "Al", "Sb", "Al", "Ga", "Sb", "Ga", "Sb", "Ga", "Sb", "Ga", "Sb", "Sb", "Sb", "Al", "Al", "Sb", "Al", "Sb", "Al", "Ga", "Sb", "Ga", "Sb", "Ga", "Ga", "Sb", "Sb", "Sb", "Sb", "Sb", "Al", "Al", "Al", "Sb", "Al", "Sb", "Al", "Cu", "Cu", "Cu", "Cu", "Al", "Al", "Al", "Al", "Al", "Al", "Cu", "Cu", "Cu", "Cu", "Al", "Al", "Cu", "Cu", "Al", "Al", "Cu", "Cu", "Cu", "Cu", "Al", "Al", "Al", "Al", "Al", "Al", "Cu", "Cu", "Cu", "Cu", "Al", "Al", "Cu", "Cu", "Al", "Al", "Cu", "Cu", "Cu", "Cu", "Al", "Al", "Al", "Al", "Al", "Al", "Cu", "Cu", "Cu", "Cu", "Al", "Al", "Cu", "Cu", "Al", "Al", "Cu", "Cu", "Cu", "Cu", "Al", "Al", "Al", "Al", "Al", "Al"], "cartesian_positions_angstrom": [[-2.067, -3.091, -18.69], [-4.266, -9.241, -18.632], [-10.904, -10.943, -18.528], [-8.775, -4.822, -18.47], [-6.15, -5.363, -18.253], [-8.367, -11.49, -18.229], [-4.098, -6.904, -17.94], [-1.916, -0.717, -17.878], [-8.499, -2.236, -17.566], [-10.704, -8.441, -17.569], [-8.235, -8.913, -17.452], [-6.003, -2.804, -17.302], [-3.892, -4.528, -17.232], [-6.144, -10.61, -17.053], [-3.598, -2.126, -16.8], [-5.895, -8.158, -16.731], [-6.246, -0.456, -16.6], [-8.413, -6.611, -16.505], [-12.272, -10.507, -16.482], [-10.179, -4.214, -16.44], [-7.639, -4.317, -16.372], [-9.82, -10.467, -16.264], [-7.955, -12.159, -15.903], [-5.707, -5.817, -15.894], [-2.8, -6.444, -15.858], [-0.764, -0.238, -15.792], [-7.757, -9.77, -15.027], [-5.288, -9.995, -14.755], [-6.445, -3.248, -14.541], [-11.095, -9.302, -14.352], [-4.589, -7.502, -14.114], [-2.077, -3.214, -14.086], [-4.261, -1.619, -14.06], [-9.014, -7.571, -14.042], [-8.607, -1.701, -13.797], [-6.465, -10.662, -12.311], [-6.538, -4.54, -12.07], [-10.899, -10.736, -12.042], [-8.643, -12.207, -11.981], [-8.685, -6.104, -11.881], [-2.22, -4.696, -11.902], [-4.354, -12.264, -11.85], [-4.454, -6.144, -11.818], [-6.522, -9.279, -9.954], [-6.541, -3.028, -9.857], [-10.861, -9.231, -9.84], [-4.35, -1.487, -9.816], [-8.672, -7.708, -9.779], [-2.195, -3.058, -9.788], [-4.358, -7.745, -9.74], [-8.734, -1.516, -9.712], [-6.544, -10.738, -7.68], [-6.524, -4.58, -7.663], [-10.888, -10.751, -7.637], [-8.691, -6.142, -7.617], [-2.176, -4.62, -7.626], [-4.353, 0.014, -7.616], [-4.366, -6.144, -7.608], [-4.367, -12.265, -7.579], [-8.716, -7.684, -5.448], [-10.896, -9.228, -5.448], [-4.358, -7.684, -5.448], [-6.537, -9.228, -5.448], [-4.358, -1.532, -5.448], [-6.537, -3.076, -5.448], [-8.716, -1.532, -5.448], [-2.179, -3.076, -5.448], [-8.716, -6.152, -3.269], [-10.896, -10.772, -3.269], [-4.358, -6.152, -3.269], [-6.537, -10.772, -3.269], [-4.358, 0.0, -3.269], [-6.537, -4.62, -3.269], [0.0, 0.0, -3.269], [-2.179, -4.62, -3.269], [-8.716, -7.684, -1.09], [-10.896, -9.228, -1.09], [-4.358, -7.684, -1.09], [-6.537, -9.228, -1.09], [-4.358, -1.532, -1.09], [-6.537, -3.076, -1.09], [-8.716, -1.532, -1.09], [-2.179, -3.076, -1.09], [-8.716, -6.152, 1.09], [-10.896, -10.772, 1.09], [-4.358, -6.152, 1.09], [-6.537, -10.772, 1.09], [-4.358, 0.0, 1.09], [-6.537, -4.62, 1.09], [0.0, 0.0, 1.09], [-2.179, -4.62, 1.09], [-8.716, -7.684, 3.269], [-10.896, -9.228, 3.269], [-4.358, -7.684, 3.269], [-6.537, -9.228, 3.269], [-4.358, -1.532, 3.269], [-6.537, -3.076, 3.269], [-8.716, -1.532, 3.269], [-2.179, -3.076, 3.269], [-8.716, -6.152, 5.448], [-10.896, -10.772, 5.448], [-4.358, -6.152, 5.448], [-6.537, -10.772, 5.448], [-4.358, 0.0, 5.448], [-6.537, -4.62, 5.448], [0.0, 0.0, 5.448], [-2.179, -4.62, 5.448], [-4.394, -1.599, 7.582], [-8.693, -7.698, 7.608], [-2.183, -3.071, 7.599], [-6.518, -9.217, 7.605], [-8.724, -1.549, 7.636], [-10.896, -9.215, 7.634], [-4.355, -7.648, 7.651], [-6.571, -3.146, 7.705], [-4.336, -0.062, 9.731], [-2.111, -4.632, 9.741], [-8.665, -6.166, 9.778], [-10.884, -10.849, 9.769], [-4.424, -12.253, 9.767], [-4.398, -6.045, 9.818], [-6.624, -10.748, 9.778], [-6.568, -4.509, 10.036], [-4.526, -7.931, 11.681], [-4.076, -1.656, 11.868], [-9.044, -7.651, 11.99], [-1.836, -3.308, 12.045], [-11.09, -9.514, 12.06], [-6.809, -9.249, 12.045], [-8.525, -1.226, 12.151], [-6.41, -2.936, 12.433], [-3.677, -4.873, 13.539], [-5.686, -11.025, 13.576], [-9.602, -5.45, 13.626], [-11.779, -11.47, 13.623], [-5.458, -0.89, 14.015], [-7.619, -7.108, 14.058], [-5.064, -7.145, 14.195], [-2.952, -0.72, 14.244], [-6.972, -4.789, 14.27], [-9.188, -10.868, 14.336], [-9.363, -3.239, 14.611], [-11.596, -9.34, 14.75], [-0.482, -0.732, 14.835], [-2.636, -6.863, 15.052], [-7.006, -2.478, 15.131], [-9.246, -8.582, 15.217], [-6.761, -9.136, 15.322], [-4.526, -2.888, 15.388], [-4.661, -10.663, 15.749], [-2.454, -4.498, 15.804], [-11.275, -12.183, 15.959], [-9.081, -6.016, 16.009], [-6.525, -6.564, 16.202], [-4.368, -0.395, 16.277], [-2.28, -2.106, 16.375], [-4.498, -8.258, 16.441], [-4.088, -5.931, 16.986], [-6.28, -12.078, 16.913], [-10.69, -8.057, 17.08], [-8.521, -1.927, 16.967], [-8.686, -10.373, 17.057], [-6.482, -4.245, 17.009], [-8.209, -8.021, 17.521], [-6.071, -1.88, 17.515], [-6.13, -9.771, 17.726], [-3.932, -3.599, 17.731], [-12.314, -10.248, 17.935], [-10.12, -4.088, 17.947], [-10.286, -11.834, 18.258], [-8.096, -5.676, 18.269], [-6.042, -7.251, 18.587], [-3.867, -1.088, 18.612], [-3.534, -7.739, 18.866], [-1.346, -1.586, 18.801], [-10.139, -9.484, 19.079], [-7.937, -3.323, 19.02], [-9.675, -7.134, 19.549], [-7.544, -0.975, 19.506], [-7.652, -9.384, 19.568], [-5.474, -3.214, 19.551], [-5.606, -11.597, 19.626], [-3.383, -5.44, 19.634], [-5.175, -9.244, 20.072], [-2.993, -3.084, 20.061], [-11.797, -10.983, 20.288], [-9.584, -4.823, 20.298], [-9.279, -11.492, 20.53], [-7.078, -5.338, 20.494], [-2.856, -0.747, 20.863], [-5.02, -6.896, 20.849], [-11.694, -8.462, 21.215], [-9.516, -2.316, 21.166], [-9.179, -8.943, 21.406], [-7.012, -2.822, 21.388], [-7.096, -10.704, 21.665], [-4.88, -4.541, 21.586], [-6.649, -8.333, 22.042], [-4.489, -2.184, 22.066], [-4.616, -10.583, 22.116], [-2.395, -4.468, 22.113], [-6.881, -0.498, 22.206], [-9.043, -6.641, 22.269]]}, "structure_relaxed_in_r2scan": {"lattice_angstrom": [[-8.716, 0.0, 0.0], [-4.358, -12.304, 0.0], [4.369, 4.942, 41.371]], "species": ["Cu", "Cu", "Cu", "Cu", "Al", "Al", "Cu", "Cu", "Al", "Al", "Cu", "Cu", "Cu", "Cu", "Al", "Al", "Al", "Al", "Al", "Al", "Cu", "Cu", "Cu", "Cu", "Al", "Al", "Al", "Cu", "Al", "Al", "Sb", "Al", "Sb", "Sb", "Sb", "Sb", "Sb", "Sb", "Ga", "Ga", "Sb", "Ga", "Ga", "Al", "Al", "Al", "Sb", "Sb", "Al", "Sb", "Sb", "Sb", "Sb", "Sb", "Ga", "Sb", "Ga", "Ga", "Ga", "Sb", "Al", "Sb", "Al", "Sb", "Al", "Sb", "Al", "Ga", "Sb", "Ga", "Sb", "Ga", "Sb", "Ga", "Sb", "Sb", "Al", "Sb", "Al", "Sb", "Al", "Sb", "Al", "Ga", "Sb", "Ga", "Sb", "Ga", "Sb", "Ga", "Sb", "Sb", "Al", "Sb", "Al", "Sb", "Al", "Sb", "Al", "Ga", "Sb", "Ga", "Sb", "Ga", "Sb", "Ga", "Sb", "Sb", "Sb", "Al", "Al", "Sb", "Al", "Sb", "Al", "Ga", "Sb", "Ga", "Sb", "Ga", "Ga", "Sb", "Sb", "Sb", "Sb", "Sb", "Al", "Al", "Al", "Sb", "Al", "Sb", "Al", "Cu", "Cu", "Cu", "Cu", "Al", "Al", "Al", "Al", "Al", "Al", "Cu", "Cu", "Cu", "Cu", "Al", "Al", "Cu", "Cu", "Al", "Al", "Cu", "Cu", "Cu", "Cu", "Al", "Al", "Al", "Al", "Al", "Al", "Cu", "Cu", "Cu", "Cu", "Al", "Al", "Cu", "Cu", "Al", "Al", "Cu", "Cu", "Cu", "Cu", "Al", "Al", "Al", "Al", "Al", "Al", "Cu", "Cu", "Cu", "Cu", "Al", "Al", "Cu", "Cu", "Al", "Al", "Cu", "Cu", "Cu", "Cu", "Al", "Al", "Al", "Al", "Al", "Al"], "cartesian_positions_angstrom": [[-2.09, -3.09, -18.693], [-4.268, -9.249, -18.65], [-10.921, -10.96, -18.558], [-8.808, -4.832, -18.456], [-6.18, -5.346, -18.282], [-8.381, -11.467, -18.238], [-4.156, -6.909, -17.964], [-1.938, -0.714, -17.883], [-8.524, -2.227, -17.556], [-10.732, -8.447, -17.56], [-8.256, -8.88, -17.461], [-6.052, -2.79, -17.332], [-3.929, -4.526, -17.291], [-6.149, -10.609, -17.068], [-3.684, -2.112, -16.856], [-5.945, -8.153, -16.742], [-6.189, -0.436, -16.69], [-8.448, -6.612, -16.443], [-12.271, -10.544, -16.494], [-10.222, -4.216, -16.434], [-7.645, -4.313, -16.363], [-9.82, -10.45, -16.273], [-7.982, -12.181, -15.915], [-5.699, -5.806, -15.952], [-2.862, -6.415, -15.935], [-0.814, -0.191, -15.752], [-7.729, -9.831, -15.065], [-5.258, -9.95, -14.758], [-6.43, -3.246, -14.524], [-11.112, -9.298, -14.361], [-4.608, -7.442, -14.144], [-2.026, -3.217, -14.057], [-4.219, -1.657, -14.042], [-8.95, -7.685, -13.988], [-8.607, -1.674, -13.778], [-6.404, -10.665, -12.284], [-6.545, -4.536, -12.056], [-10.88, -10.728, -12.054], [-8.614, -12.187, -11.999], [-8.664, -6.14, -11.849], [-2.194, -4.731, -11.901], [-4.323, -12.257, -11.804], [-4.453, -6.125, -11.799], [-6.518, -9.281, -9.934], [-6.517, -3.022, -9.842], [-10.853, -9.225, -9.838], [-4.336, -1.464, -9.824], [-8.663, -7.707, -9.74], [-2.191, -3.06, -9.802], [-4.357, -7.739, -9.74], [-8.719, -1.527, -9.699], [-6.538, -10.756, -7.671], [-6.516, -4.594, -7.656], [-10.886, -10.763, -7.639], [-8.689, -6.134, -7.604], [-2.175, -4.624, -7.63], [-4.348, 0.012, -7.613], [-4.358, -6.148, -7.607], [-4.362, -12.272, -7.576], [-8.716, -7.684, -5.448], [-10.896, -9.228, -5.448], [-4.358, -7.684, -5.448], [-6.537, -9.228, -5.448], [-4.358, -1.532, -5.448], [-6.537, -3.076, -5.448], [-8.716, -1.532, -5.448], [-2.179, -3.076, -5.448], [-8.716, -6.152, -3.269], [-10.896, -10.772, -3.269], [-4.358, -6.152, -3.269], [-6.537, -10.772, -3.269], [-4.358, 0.0, -3.269], [-6.537, -4.62, -3.269], [0.0, 0.0, -3.269], [-2.179, -4.62, -3.269], [-8.716, -7.684, -1.09], [-10.896, -9.228, -1.09], [-4.358, -7.684, -1.09], [-6.537, -9.228, -1.09], [-4.358, -1.532, -1.09], [-6.537, -3.076, -1.09], [-8.716, -1.532, -1.09], [-2.179, -3.076, -1.09], [-8.716, -6.152, 1.09], [-10.896, -10.772, 1.09], [-4.358, -6.152, 1.09], [-6.537, -10.772, 1.09], [-4.358, 0.0, 1.09], [-6.537, -4.62, 1.09], [0.0, 0.0, 1.09], [-2.179, -4.62, 1.09], [-8.716, -7.684, 3.269], [-10.896, -9.228, 3.269], [-4.358, -7.684, 3.269], [-6.537, -9.228, 3.269], [-4.358, -1.532, 3.269], [-6.537, -3.076, 3.269], [-8.716, -1.532, 3.269], [-2.179, -3.076, 3.269], [-8.716, -6.152, 5.448], [-10.896, -10.772, 5.448], [-4.358, -6.152, 5.448], [-6.537, -10.772, 5.448], [-4.358, 0.0, 5.448], [-6.537, -4.62, 5.448], [0.0, 0.0, 5.448], [-2.179, -4.62, 5.448], [-4.389, -1.601, 7.578], [-8.692, -7.684, 7.602], [-2.171, -3.072, 7.608], [-6.51, -9.193, 7.575], [-8.714, -1.548, 7.618], [-10.887, -9.211, 7.632], [-4.341, -7.629, 7.654], [-6.564, -3.135, 7.685], [-4.349, -0.07, 9.72], [-2.075, -4.62, 9.773], [-8.647, -6.188, 9.792], [-10.886, -10.843, 9.766], [-4.409, -12.27, 9.749], [-4.369, -6.018, 9.822], [-6.616, -10.799, 9.672], [-6.56, -4.514, 10.01], [-4.523, -7.929, 11.656], [-4.043, -1.652, 11.88], [-8.973, -7.726, 11.97], [-1.786, -3.321, 12.094], [-11.092, -9.515, 12.065], [-6.753, -9.325, 11.873], [-8.472, -1.216, 12.15], [-6.39, -2.97, 12.379], [-3.697, -4.887, 13.546], [-5.7, -11.0, 13.545], [-9.624, -5.442, 13.68], [-11.811, -11.464, 13.639], [-5.486, -0.891, 14.022], [-7.687, -7.093, 14.1], [-5.108, -7.138, 14.188], [-2.993, -0.625, 14.26], [-7.003, -4.789, 14.27], [-9.252, -10.866, 14.38], [-9.351, -3.224, 14.645], [-11.595, -9.324, 14.763], [-0.511, -0.704, 14.877], [-2.662, -6.843, 15.102], [-7.002, -2.492, 15.16], [-9.256, -8.599, 15.264], [-6.788, -9.114, 15.343], [-4.535, -2.871, 15.368], [-4.681, -10.645, 15.75], [-2.462, -4.496, 15.824], [-11.294, -12.192, 15.972], [-9.109, -6.038, 16.052], [-6.54, -6.549, 16.22], [-4.375, -0.386, 16.317], [-2.306, -2.097, 16.36], [-4.522, -8.254, 16.446], [-4.094, -5.936, 17.025], [-6.271, -12.088, 16.952], [-10.712, -8.043, 17.107], [-8.532, -1.926, 16.974], [-8.689, -10.37, 17.094], [-6.467, -4.234, 17.002], [-8.213, -8.018, 17.538], [-6.066, -1.877, 17.538], [-6.143, -9.784, 17.734], [-3.939, -3.587, 17.728], [-12.318, -10.228, 17.93], [-10.126, -4.077, 17.953], [-10.3, -11.836, 18.272], [-8.092, -5.675, 18.29], [-6.049, -7.257, 18.601], [-3.879, -1.084, 18.64], [-3.535, -7.716, 18.898], [-1.342, -1.574, 18.815], [-10.158, -9.48, 19.099], [-7.943, -3.332, 19.033], [-9.685, -7.134, 19.578], [-7.549, -0.99, 19.52], [-7.652, -9.378, 19.588], [-5.474, -3.216, 19.564], [-5.603, -11.589, 19.627], [-3.367, -5.428, 19.644], [-5.152, -9.237, 20.081], [-2.986, -3.072, 20.068], [-11.794, -11.006, 20.286], [-9.587, -4.832, 20.308], [-9.272, -11.478, 20.548], [-7.075, -5.326, 20.513], [-2.847, -0.746, 20.875], [-5.009, -6.886, 20.866], [-11.702, -8.474, 21.246], [-9.506, -2.326, 21.177], [-9.172, -8.928, 21.438], [-6.988, -2.803, 21.419], [-7.108, -10.712, 21.674], [-4.876, -4.539, 21.599], [-6.657, -8.338, 22.018], [-4.479, -2.185, 22.103], [-4.617, -10.612, 22.102], [-2.377, -4.445, 22.133], [-6.885, -0.49, 22.194], [-9.009, -6.642, 22.284]]}}, {"contact_face": "(110)", "contact_strains_percent": [3.8, -5.5], "area_angstrom2": 107.2, "formula": "Al82Cu60Ga24Sb48", "electron_barrier_eV": 0.39, "hole_barrier_eV": 0.46, "interface_energy_J_per_m2": 1.07, "k_mesh": [4, 2, 1], "largest_force_eV_per_angstrom": 0.037, "relaxation_settled": true, "thickest_mixed_layer_angstrom": 0.0, "contact_atoms": 116, "contact_atoms_over_3.6_angstrom_from_the_semiconductors": 76, "structure_from_the_learned_potential": {"lattice_angstrom": [[0.0, 6.152, 0.0], [-17.433, 0.0, 0.0], [-5.577, -2.685, 41.103]], "species": ["Al", "Al", "Al", "Cu", "Cu", "Cu", "Al", "Al", "Al", "Cu", "Cu", "Cu", "Cu", "Cu", "Cu", "Al", "Cu", "Cu", "Al", "Cu", "Al", "Cu", "Cu", "Cu", "Al", "Al", "Ga", "Al", "Sb", "Ga", "Ga", "Sb", "Ga", "Sb", "Sb", "Sb", "Al", "Sb", "Sb", "Al", "Sb", "Al", "Al", "Sb", "Ga", "Ga", "Ga", "Sb", "Sb", "Sb", "Ga", "Sb", "Al", "Sb", "Al", "Sb", "Al", "Sb", "Al", "Ga", "Sb", "Ga", "Sb", "Ga", "Sb", "Ga", "Sb", "Sb", "Al", "Sb", "Al", "Sb", "Al", "Sb", "Al", "Ga", "Sb", "Ga", "Sb", "Ga", "Sb", "Ga", "Sb", "Sb", "Al", "Sb", "Al", "Sb", "Al", "Sb", "Al", "Ga", "Sb", "Ga", "Sb", "Ga", "Sb", "Ga", "Sb", "Sb", "Sb", "Al", "Sb", "Al", "Al", "Sb", "Al", "Ga", "Sb", "Ga", "Ga", "Sb", "Ga", "Sb", "Sb", "Sb", "Sb", "Al", "Sb", "Al", "Sb", "Al", "Al", "Al", "Al", "Al", "Al", "Cu", "Cu", "Cu", "Cu", "Al", "Al", "Cu", "Cu", "Al", "Cu", "Cu", "Cu", "Cu", "Cu", "Cu", "Al", "Al", "Al", "Cu", "Cu", "Cu", "Al", "Al", "Al", "Al", "Al", "Al", "Al", "Al", "Al", "Cu", "Cu", "Cu", "Al", "Al", "Al", "Cu", "Cu", "Cu", "Cu", "Cu", "Cu", "Cu", "Cu", "Cu", "Al", "Al", "Al", "Cu", "Cu", "Cu", "Al", "Al", "Al", "Al", "Al", "Al", "Al", "Al", "Al", "Cu", "Cu", "Cu", "Al", "Al", "Al", "Cu", "Cu", "Cu", "Cu", "Cu", "Cu", "Cu", "Cu", "Cu", "Al", "Al", "Al", "Cu", "Cu", "Cu", "Al", "Al", "Al", "Al", "Al", "Al"], "cartesian_positions_angstrom": [[-7.705, 5.786, -16.228], [-13.513, 3.688, -16.177], [-1.82, 1.64, -16.1], [-10.794, 3.22, -15.755], [-16.613, 1.092, -15.719], [-5.043, 5.321, -15.723], [-2.676, 4.717, -15.58], [-8.399, 2.625, -15.446], [-14.223, 0.432, -15.424], [-6.135, 1.425, -15.318], [-0.387, 3.518, -15.323], [-11.942, 5.533, -15.286], [-9.456, 4.906, -14.673], [-3.563, 0.855, -14.59], [-15.211, 2.695, -14.556], [-10.313, 1.108, -14.461], [-12.668, 2.128, -14.338], [-6.961, 4.319, -14.328], [-16.151, 5.05, -14.279], [-1.021, 5.891, -14.248], [-4.672, 3.195, -14.226], [-13.771, 4.552, -13.887], [-7.961, 0.537, -13.867], [-2.306, 3.092, -13.768], [-17.43, 2.013, -13.528], [-11.39, 4.051, -13.293], [-5.589, 6.103, -13.259], [-3.319, 5.132, -12.628], [-6.764, 2.384, -12.511], [-9.448, 5.528, -12.26], [-13.237, 5.971, -12.062], [-15.156, 1.79, -11.996], [-17.147, 5.959, -11.983], [-2.105, 1.347, -11.872], [-11.21, 1.588, -11.877], [-4.301, 4.65, -9.98], [-6.51, 3.157, -9.915], [-8.73, 4.653, -9.824], [-0.016, 4.556, -9.761], [-2.224, 3.023, -9.736], [-13.1, 4.692, -9.693], [-15.223, 3.136, -9.712], [-10.93, 3.159, -9.709], [-6.513, 1.57, -7.724], [-4.36, 6.111, -7.7], [-8.699, 0.038, -7.634], [-0.003, 6.15, -7.617], [-15.266, 1.527, -7.61], [-10.89, 1.543, -7.605], [-2.184, 1.498, -7.585], [-13.074, 0.051, -7.555], [-13.075, 4.62, -5.448], [-15.254, 3.076, -5.448], [-8.716, 4.62, -5.448], [-10.896, 3.076, -5.448], [-4.358, 4.62, -5.448], [-6.537, 3.076, -5.448], [0.0, 4.62, -5.448], [-2.179, 3.076, -5.448], [-13.075, 0.0, -3.269], [-15.254, 1.532, -3.269], [-8.716, 0.0, -3.269], [-10.896, 1.532, -3.269], [-4.358, 0.0, -3.269], [-6.537, 1.532, -3.269], [0.0, 0.0, -3.269], [-2.179, 1.532, -3.269], [-13.075, 4.62, -1.09], [-15.254, 3.076, -1.09], [-8.716, 4.62, -1.09], [-10.896, 3.076, -1.09], [-4.358, 4.62, -1.09], [-6.537, 3.076, -1.09], [0.0, 4.62, -1.09], [-2.179, 3.076, -1.09], [-13.075, 0.0, 1.09], [-15.254, 1.532, 1.09], [-8.716, 0.0, 1.09], [-10.896, 1.532, 1.09], [-4.358, 0.0, 1.09], [-6.537, 1.532, 1.09], [0.0, 0.0, 1.09], [-2.179, 1.532, 1.09], [-13.075, 4.62, 3.269], [-15.254, 3.076, 3.269], [-8.716, 4.62, 3.269], [-10.896, 3.076, 3.269], [-4.358, 4.62, 3.269], [-6.537, 3.076, 3.269], [0.0, 4.62, 3.269], [-2.179, 3.076, 3.269], [-13.075, 0.0, 5.448], [-15.254, 1.532, 5.448], [-8.716, 0.0, 5.448], [-10.896, 1.532, 5.448], [-4.358, 0.0, 5.448], [-6.537, 1.532, 5.448], [0.0, 0.0, 5.448], [-2.179, 1.532, 5.448], [-8.735, 4.548, 7.536], [-17.382, 4.594, 7.574], [-2.18, 3.124, 7.572], [-4.402, 4.574, 7.586], [-10.921, 3.057, 7.639], [-6.565, 3.037, 7.646], [-13.077, 4.63, 7.689], [-15.218, 3.023, 7.735], [-17.403, 0.09, 9.637], [-2.246, 1.486, 9.645], [-8.65, 6.072, 9.649], [-4.452, 0.013, 9.682], [-10.803, 1.519, 9.83], [-13.063, 0.074, 9.846], [-6.596, 1.542, 9.878], [-15.244, 1.599, 10.107], [-0.327, 4.53, 11.606], [-8.352, 4.635, 11.862], [-2.336, 2.791, 11.953], [-4.407, 4.745, 12.003], [-10.451, 3.009, 12.053], [-12.446, 4.937, 12.166], [-7.144, 2.238, 12.474], [-15.09, 2.114, 12.909], [-2.148, 5.958, 12.976], [-10.515, 0.37, 13.415], [-4.657, 2.372, 13.55], [-16.189, 4.703, 13.613], [-8.096, 6.074, 13.944], [-13.9, 3.93, 14.007], [-2.267, 1.862, 14.131], [-9.221, 2.281, 14.308], [-5.682, 5.476, 14.428], [-17.325, 1.318, 14.473], [-15.019, 0.348, 14.591], [-3.329, 4.33, 14.606], [-11.508, 3.359, 14.594], [-6.638, 1.663, 14.796], [-0.838, 3.717, 14.856], [-12.474, 5.741, 14.835], [-15.77, 3.05, 15.407], [-9.921, 5.106, 15.416], [-4.12, 1.006, 15.525], [-7.683, 3.983, 15.512], [-13.468, 1.916, 15.579], [-1.863, 6.007, 15.714], [-5.318, 3.37, 15.886], [-11.082, 1.236, 15.903], [-16.918, 5.387, 15.957], [-8.395, 0.756, 16.329], [-14.211, 4.864, 16.377], [-2.552, 2.798, 16.434], [-15.794, 1.043, 16.902], [-4.19, 5.132, 16.895], [-9.94, 3.057, 16.829], [-17.383, 3.365, 17.287], [-5.81, 1.35, 17.26], [-11.576, 5.373, 17.246], [-14.64, 2.833, 17.814], [-3.031, 0.758, 17.858], [-8.845, 4.868, 17.781], [-0.667, 0.152, 18.197], [-6.496, 4.239, 18.113], [-12.282, 2.2, 18.121], [-15.838, 5.144, 18.33], [-4.228, 3.078, 18.315], [-10.027, 1.021, 18.289], [-1.687, 2.517, 18.758], [-7.512, 0.455, 18.717], [-13.308, 4.577, 18.725], [-16.578, 1.917, 19.194], [-4.987, 6.007, 19.179], [-10.773, 3.953, 19.168], [-14.319, 0.758, 19.366], [-2.717, 4.841, 19.376], [-8.521, 2.799, 19.34], [-0.344, 4.242, 19.721], [-6.167, 2.184, 19.687], [-11.958, 0.141, 19.687], [-15.038, 3.694, 20.214], [-3.426, 1.619, 20.224], [-9.236, 5.726, 20.205], [-16.632, 6.026, 20.656], [-5.028, 3.964, 20.636], [-10.834, 1.925, 20.631], [-0.808, 2.206, 21.083], [-6.619, 0.148, 21.065], [-12.419, 4.269, 21.062], [-15.505, 1.67, 21.579], [-3.897, 5.744, 21.598], [-9.696, 3.709, 21.581], [-1.524, 5.14, 21.92], [-7.326, 3.082, 21.908], [-13.137, 1.057, 21.923], [-16.698, 3.985, 22.101], [-5.068, 1.909, 22.093], [-10.877, 6.024, 22.11], [-2.543, 1.306, 22.574], [-8.327, 5.405, 22.56], [-14.155, 3.396, 22.546], [-17.448, 0.756, 22.979], [-5.824, 4.85, 22.992], [-11.632, 2.836, 22.97], [-15.187, 5.752, 23.123], [-3.553, 3.678, 23.116], [-9.381, 1.635, 23.07], [-1.206, 3.061, 23.473], [-7.029, 1.016, 23.454], [-12.835, 5.163, 23.456], [-15.889, 2.54, 23.992], [-4.25, 0.434, 24.049], [-10.017, 4.594, 24.043], [-0.085, 4.872, 24.403], [-5.837, 2.787, 24.373], [-11.656, 0.788, 24.419]]}, "structure_relaxed_in_r2scan": {"lattice_angstrom": [[0.0, 6.152, 0.0], [-17.433, 0.0, 0.0], [-5.545, -2.689, 41.118]], "species": ["Al", "Al", "Al", "Cu", "Cu", "Cu", "Al", "Al", "Al", "Cu", "Cu", "Cu", "Cu", "Cu", "Cu", "Al", "Cu", "Cu", "Al", "Cu", "Al", "Cu", "Cu", "Cu", "Al", "Al", "Ga", "Al", "Sb", "Ga", "Ga", "Sb", "Ga", "Sb", "Sb", "Sb", "Al", "Sb", "Sb", "Al", "Sb", "Al", "Al", "Sb", "Ga", "Ga", "Ga", "Sb", "Sb", "Sb", "Ga", "Sb", "Al", "Sb", "Al", "Sb", "Al", "Sb", "Al", "Ga", "Sb", "Ga", "Sb", "Ga", "Sb", "Ga", "Sb", "Sb", "Al", "Sb", "Al", "Sb", "Al", "Sb", "Al", "Ga", "Sb", "Ga", "Sb", "Ga", "Sb", "Ga", "Sb", "Sb", "Al", "Sb", "Al", "Sb", "Al", "Sb", "Al", "Ga", "Sb", "Ga", "Sb", "Ga", "Sb", "Ga", "Sb", "Sb", "Sb", "Al", "Sb", "Al", "Al", "Sb", "Al", "Ga", "Sb", "Ga", "Ga", "Sb", "Ga", "Sb", "Sb", "Sb", "Sb", "Al", "Sb", "Al", "Sb", "Al", "Al", "Al", "Al", "Al", "Al", "Cu", "Cu", "Cu", "Cu", "Al", "Al", "Cu", "Cu", "Al", "Cu", "Cu", "Cu", "Cu", "Cu", "Cu", "Al", "Al", "Al", "Cu", "Cu", "Cu", "Al", "Al", "Al", "Al", "Al", "Al", "Al", "Al", "Al", "Cu", "Cu", "Cu", "Al", "Al", "Al", "Cu", "Cu", "Cu", "Cu", "Cu", "Cu", "Cu", "Cu", "Cu", "Al", "Al", "Al", "Cu", "Cu", "Cu", "Al", "Al", "Al", "Al", "Al", "Al", "Al", "Al", "Al", "Cu", "Cu", "Cu", "Al", "Al", "Al", "Cu", "Cu", "Cu", "Cu", "Cu", "Cu", "Cu", "Cu", "Cu", "Al", "Al", "Al", "Cu", "Cu", "Cu", "Al", "Al", "Al", "Al", "Al", "Al"], "cartesian_positions_angstrom": [[-7.706, 5.792, -16.246], [-13.531, 3.689, -16.192], [-1.8, 1.664, -16.077], [-10.783, 3.224, -15.774], [-16.621, 1.093, -15.713], [-5.038, 5.296, -15.764], [-2.678, 4.676, -15.579], [-8.392, 2.616, -15.472], [-14.227, 0.446, -15.433], [-6.114, 1.412, -15.344], [-0.351, 3.533, -15.304], [-11.935, 5.539, -15.304], [-9.453, 4.906, -14.698], [-3.558, 0.863, -14.638], [-15.232, 2.713, -14.542], [-10.322, 1.118, -14.482], [-12.696, 2.164, -14.371], [-6.964, 4.312, -14.342], [-16.15, 5.087, -14.23], [-1.055, 5.896, -14.273], [-4.669, 3.189, -14.227], [-13.754, 4.57, -13.907], [-7.965, 0.536, -13.91], [-2.304, 3.102, -13.743], [-17.466, 1.992, -13.526], [-11.394, 4.058, -13.303], [-5.571, 6.092, -13.314], [-3.325, 5.185, -12.618], [-6.774, 2.354, -12.538], [-9.471, 5.547, -12.277], [-13.289, 5.962, -12.04], [-15.18, 1.77, -11.994], [-17.179, 5.96, -11.978], [-2.096, 1.37, -11.813], [-11.238, 1.55, -11.894], [-4.281, 4.653, -9.974], [-6.482, 3.138, -9.902], [-8.705, 4.651, -9.852], [-0.01, 4.586, -9.742], [-2.2, 3.035, -9.687], [-13.098, 4.684, -9.689], [-15.232, 3.13, -9.714], [-10.912, 3.152, -9.734], [-6.51, 1.552, -7.71], [-4.357, 6.1, -7.691], [-8.699, 0.024, -7.644], [0.0, 6.156, -7.602], [-15.261, 1.522, -7.602], [-10.886, 1.54, -7.61], [-2.184, 1.483, -7.562], [-13.069, 0.046, -7.558], [-13.075, 4.62, -5.448], [-15.254, 3.076, -5.448], [-8.716, 4.62, -5.448], [-10.896, 3.076, -5.448], [-4.358, 4.62, -5.448], [-6.537, 3.076, -5.448], [0.0, 4.62, -5.448], [-2.179, 3.076, -5.448], [-13.075, 0.0, -3.269], [-15.254, 1.532, -3.269], [-8.716, 0.0, -3.269], [-10.896, 1.532, -3.269], [-4.358, 0.0, -3.269], [-6.537, 1.532, -3.269], [0.0, 0.0, -3.269], [-2.179, 1.532, -3.269], [-13.075, 4.62, -1.09], [-15.254, 3.076, -1.09], [-8.716, 4.62, -1.09], [-10.896, 3.076, -1.09], [-4.358, 4.62, -1.09], [-6.537, 3.076, -1.09], [0.0, 4.62, -1.09], [-2.179, 3.076, -1.09], [-13.075, 0.0, 1.09], [-15.254, 1.532, 1.09], [-8.716, 0.0, 1.09], [-10.896, 1.532, 1.09], [-4.358, 0.0, 1.09], [-6.537, 1.532, 1.09], [0.0, 0.0, 1.09], [-2.179, 1.532, 1.09], [-13.075, 4.62, 3.269], [-15.254, 3.076, 3.269], [-8.716, 4.62, 3.269], [-10.896, 3.076, 3.269], [-4.358, 4.62, 3.269], [-6.537, 3.076, 3.269], [0.0, 4.62, 3.269], [-2.179, 3.076, 3.269], [-13.075, 0.0, 5.448], [-15.254, 1.532, 5.448], [-8.716, 0.0, 5.448], [-10.896, 1.532, 5.448], [-4.358, 0.0, 5.448], [-6.537, 1.532, 5.448], [0.0, 0.0, 5.448], [-2.179, 1.532, 5.448], [-8.735, 4.553, 7.53], [-17.388, 4.618, 7.58], [-2.178, 3.125, 7.585], [-4.402, 4.571, 7.564], [-10.918, 3.054, 7.647], [-6.567, 3.035, 7.652], [-13.077, 4.637, 7.681], [-15.222, 3.038, 7.739], [-17.413, 0.129, 9.64], [-2.268, 1.5, 9.671], [-8.663, 6.058, 9.654], [-4.448, 0.001, 9.656], [-10.817, 1.506, 9.841], [-13.085, 0.061, 9.85], [-6.601, 1.527, 9.879], [-15.244, 1.622, 10.122], [-0.306, 4.514, 11.56], [-8.308, 4.604, 11.85], [-2.332, 2.826, 11.981], [-4.412, 4.744, 11.989], [-10.423, 3.008, 12.061], [-12.402, 4.924, 12.168], [-7.146, 2.224, 12.472], [-15.081, 2.12, 12.943], [-2.114, 5.891, 13.009], [-10.535, 0.41, 13.442], [-4.637, 2.386, 13.553], [-16.223, 4.672, 13.628], [-8.115, 6.061, 13.936], [-13.897, 3.942, 14.007], [-2.273, 1.833, 14.124], [-9.196, 2.271, 14.326], [-5.675, 5.47, 14.393], [-17.33, 1.31, 14.448], [-15.02, 0.317, 14.577], [-3.309, 4.308, 14.629], [-11.512, 3.352, 14.579], [-6.64, 1.657, 14.788], [-0.861, 3.702, 14.893], [-12.477, 5.741, 14.852], [-15.798, 3.047, 15.402], [-9.946, 5.103, 15.4], [-4.16, 1.009, 15.53], [-7.688, 4.009, 15.52], [-13.484, 1.919, 15.544], [-1.883, 6.023, 15.72], [-5.336, 3.372, 15.875], [-11.103, 1.252, 15.906], [-16.941, 5.399, 15.959], [-8.406, 0.751, 16.324], [-14.228, 4.849, 16.366], [-2.56, 2.773, 16.431], [-15.81, 1.045, 16.895], [-4.197, 5.126, 16.886], [-9.944, 3.058, 16.828], [-17.388, 3.387, 17.294], [-5.818, 1.362, 17.27], [-11.578, 5.397, 17.25], [-14.652, 2.826, 17.807], [-3.048, 0.752, 17.872], [-8.853, 4.867, 17.782], [-0.676, 0.134, 18.188], [-6.499, 4.225, 18.109], [-12.294, 2.179, 18.109], [-15.821, 5.144, 18.333], [-4.208, 3.07, 18.312], [-10.008, 1.024, 18.291], [-1.692, 2.516, 18.762], [-7.516, 0.454, 18.722], [-13.308, 4.576, 18.712], [-16.603, 1.924, 19.18], [-5.018, 6.009, 19.174], [-10.8, 3.957, 19.159], [-14.32, 0.776, 19.373], [-2.725, 4.861, 19.385], [-8.519, 2.815, 19.353], [-0.344, 4.24, 19.721], [-6.159, 2.186, 19.685], [-11.959, 0.14, 19.69], [-15.038, 3.691, 20.206], [-3.436, 1.617, 20.225], [-9.238, 5.725, 20.202], [-16.638, 6.03, 20.662], [-5.021, 3.961, 20.642], [-10.834, 1.927, 20.629], [-0.802, 2.212, 21.092], [-6.607, 0.165, 21.08], [-12.421, 4.276, 21.061], [-15.5, 1.671, 21.573], [-3.891, 5.739, 21.6], [-9.675, 3.703, 21.574], [-1.521, 5.126, 21.921], [-7.308, 3.062, 21.925], [-13.128, 1.05, 21.923], [-16.671, 3.985, 22.107], [-5.035, 1.907, 22.103], [-10.839, 6.01, 22.107], [-2.542, 1.315, 22.571], [-8.313, 5.406, 22.565], [-14.149, 3.396, 22.536], [-17.46, 0.764, 22.98], [-5.835, 4.857, 22.998], [-11.635, 2.845, 22.967], [-15.172, 5.771, 23.131], [-3.55, 3.705, 23.133], [-9.366, 1.652, 23.077], [-1.195, 3.065, 23.475], [-7.012, 1.02, 23.458], [-12.817, 5.159, 23.441], [-15.861, 2.528, 23.988], [-4.245, 0.419, 24.041], [-9.994, 4.578, 24.038], [-0.065, 4.876, 24.408], [-5.815, 2.783, 24.381], [-11.646, 0.775, 24.403]]}}, {"contact_face": "(110)", "contact_strains_percent": [3.8, -5.5], "area_angstrom2": 107.2, "formula": "Al86Cu59Ga25Sb52", "electron_barrier_eV": 0.44, "hole_barrier_eV": 0.41, "interface_energy_J_per_m2": 1.08, "k_mesh": [4, 2, 1], "largest_force_eV_per_angstrom": 0.058, "relaxation_settled": true, "thickest_mixed_layer_angstrom": 0.0, "contact_atoms": 116, "contact_atoms_over_3.6_angstrom_from_the_semiconductors": 77, "structure_from_the_learned_potential": {"lattice_angstrom": [[0.0, 6.152, 0.0], [-17.433, 0.0, 0.0], [3.979, 1.534, 43.389]], "species": ["Al", "Al", "Al", "Cu", "Cu", "Cu", "Al", "Al", "Cu", "Cu", "Al", "Cu", "Cu", "Cu", "Cu", "Al", "Al", "Cu", "Al", "Cu", "Cu", "Al", "Cu", "Al", "Al", "Cu", "Ga", "Al", "Al", "Sb", "Al", "Sb", "Al", "Sb", "Sb", "Sb", "Ga", "Sb", "Sb", "Ga", "Ga", "Sb", "Ga", "Sb", "Al", "Al", "Al", "Sb", "Sb", "Sb", "Al", "Sb", "Ga", "Sb", "Sb", "Ga", "Ga", "Sb", "Ga", "Sb", "Al", "Sb", "Al", "Sb", "Al", "Sb", "Al", "Ga", "Sb", "Ga", "Sb", "Ga", "Sb", "Ga", "Sb", "Sb", "Al", "Sb", "Al", "Sb", "Al", "Sb", "Al", "Ga", "Sb", "Ga", "Sb", "Ga", "Sb", "Ga", "Sb", "Sb", "Al", "Sb", "Al", "Sb", "Al", "Sb", "Al", "Ga", "Sb", "Ga", "Sb", "Ga", "Sb", "Ga", "Sb", "Sb", "Al", "Sb", "Sb", "Al", "Al", "Sb", "Al", "Ga", "Ga", "Sb", "Sb", "Ga", "Ga", "Sb", "Sb", "Sb", "Al", "Sb", "Al", "Sb", "Sb", "Al", "Al", "Al", "Cu", "Al", "Al", "Al", "Cu", "Cu", "Cu", "Al", "Al", "Al", "Cu", "Cu", "Cu", "Cu", "Cu", "Cu", "Cu", "Cu", "Al", "Al", "Al", "Cu", "Cu", "Cu", "Al", "Al", "Al", "Al", "Al", "Al", "Al", "Al", "Al", "Cu", "Cu", "Cu", "Al", "Al", "Al", "Cu", "Cu", "Cu", "Cu", "Cu", "Cu", "Cu", "Cu", "Cu", "Al", "Al", "Al", "Cu", "Cu", "Cu", "Al", "Al", "Al", "Al", "Al", "Al", "Al", "Al", "Al", "Cu", "Cu", "Cu", "Al", "Al", "Al", "Cu", "Cu", "Cu", "Cu", "Cu", "Cu", "Cu", "Cu", "Cu", "Al", "Al", "Al", "Cu", "Cu", "Cu", "Al", "Al", "Al", "Al", "Al", "Al"], "cartesian_positions_angstrom": [[-7.773, 5.11, -18.546], [-13.631, 1.026, -18.471], [-1.86, 3.062, -18.361], [-0.599, 5.479, -18.006], [-6.422, 1.289, -18.059], [-12.178, 3.442, -17.935], [-16.773, 1.455, -17.831], [-5.052, 3.325, -17.77], [-8.949, 1.024, -17.668], [-3.183, 5.07, -17.615], [-10.899, 5.559, -17.536], [-14.711, 3.096, -17.424], [-7.499, 3.188, -17.025], [-13.376, 5.306, -16.828], [-1.776, 1.079, -16.797], [-10.012, 3.047, -16.693], [-15.937, 5.026, -16.582], [-6.134, 5.348, -16.61], [-4.344, 0.932, -16.52], [-8.723, 5.166, -16.249], [-14.836, 1.027, -16.174], [-12.387, 1.527, -16.151], [-3.21, 3.038, -16.118], [-1.646, 4.902, -15.772], [-7.463, 1.13, -15.685], [-10.086, 0.879, -15.381], [-17.037, 0.885, -15.171], [-6.89, 3.513, -14.586], [-14.897, 2.82, -14.536], [-4.466, 4.866, -14.536], [-1.598, 2.317, -14.503], [-12.982, 4.666, -14.274], [-10.957, 2.891, -14.041], [-17.154, 4.401, -13.952], [-9.083, 4.836, -13.761], [-6.546, 1.739, -12.229], [-4.443, 0.051, -12.128], [-15.191, 1.552, -12.064], [-2.155, 1.457, -12.05], [-13.097, 6.074, -11.991], [-17.347, 6.156, -11.85], [-10.978, 1.534, -11.786], [-8.681, 0.237, -11.699], [-4.362, 4.653, -9.915], [-2.191, 3.084, -9.898], [-6.508, 3.079, -9.891], [-15.231, 3.025, -9.829], [-13.11, 4.623, -9.768], [-17.408, 4.56, -9.75], [-8.672, 4.636, -9.719], [-10.911, 3.165, -9.713], [-2.193, 1.562, -7.677], [-4.352, 6.142, -7.663], [-6.506, 1.566, -7.669], [-15.265, 1.533, -7.626], [-0.019, 6.162, -7.616], [-13.084, 6.176, -7.608], [-10.884, 1.539, -7.606], [-8.682, 0.037, -7.58], [-13.075, 4.62, -5.448], [-15.254, 3.076, -5.448], [-8.716, 4.62, -5.448], [-10.896, 3.076, -5.448], [-4.358, 4.62, -5.448], [-6.537, 3.076, -5.448], [0.0, 4.62, -5.448], [-2.179, 3.076, -5.448], [-13.075, 0.0, -3.269], [-15.254, 1.532, -3.269], [-8.716, 0.0, -3.269], [-10.896, 1.532, -3.269], [-4.358, 0.0, -3.269], [-6.537, 1.532, -3.269], [0.0, 0.0, -3.269], [-2.179, 1.532, -3.269], [-13.075, 4.62, -1.09], [-15.254, 3.076, -1.09], [-8.716, 4.62, -1.09], [-10.896, 3.076, -1.09], [-4.358, 4.62, -1.09], [-6.537, 3.076, -1.09], [0.0, 4.62, -1.09], [-2.179, 3.076, -1.09], [-13.075, 0.0, 1.09], [-15.254, 1.532, 1.09], [-8.716, 0.0, 1.09], [-10.896, 1.532, 1.09], [-4.358, 0.0, 1.09], [-6.537, 1.532, 1.09], [0.0, 0.0, 1.09], [-2.179, 1.532, 1.09], [-13.075, 4.62, 3.269], [-15.254, 3.076, 3.269], [-8.716, 4.62, 3.269], [-10.896, 3.076, 3.269], [-4.358, 4.62, 3.269], [-6.537, 3.076, 3.269], [0.0, 4.62, 3.269], [-2.179, 3.076, 3.269], [-13.075, 0.0, 5.448], [-15.254, 1.532, 5.448], [-8.716, 0.0, 5.448], [-10.896, 1.532, 5.448], [-4.358, 0.0, 5.448], [-6.537, 1.532, 5.448], [0.0, 0.0, 5.448], [-2.179, 1.532, 5.448], [-8.712, 4.536, 7.538], [-2.132, 3.148, 7.56], [-4.36, 4.584, 7.574], [-13.139, 4.59, 7.607], [-10.945, 3.082, 7.597], [-6.528, 3.044, 7.665], [-17.379, 4.653, 7.687], [-15.272, 2.991, 7.744], [-8.645, 6.158, 9.592], [-4.371, 0.06, 9.628], [-10.908, 1.402, 9.644], [-2.192, 1.592, 9.69], [-13.152, 6.108, 9.781], [-17.407, 0.076, 9.873], [-6.523, 1.548, 9.923], [-15.238, 1.615, 10.129], [-8.621, 4.512, 11.723], [-10.732, 2.865, 11.827], [-12.877, 4.493, 11.878], [-2.457, 2.976, 11.948], [-4.21, 4.984, 11.951], [-0.541, 5.054, 12.267], [-6.744, 1.582, 12.679], [-14.886, 2.77, 12.74], [-9.275, 0.676, 13.086], [-2.262, 0.699, 13.226], [-6.379, 4.207, 13.4], [-12.163, 0.241, 13.596], [-0.528, 2.502, 13.707], [-4.766, 0.243, 14.006], [-16.282, 4.368, 14.022], [-10.755, 2.218, 14.133], [-15.052, 0.28, 14.456], [-9.384, 4.309, 14.496], [-3.476, 2.354, 14.531], [-13.375, 2.057, 14.595], [-7.364, 0.044, 14.607], [-0.206, 0.159, 14.736], [-5.945, 2.23, 14.869], [-11.904, 4.201, 14.924], [-10.425, 0.171, 15.432], [-16.225, 2.297, 15.387], [-4.654, 4.338, 15.468], [-8.596, 1.963, 15.616], [-2.714, 5.942, 15.61], [-14.398, 4.063, 15.638], [-7.22, 4.01, 15.875], [-13.004, 6.062, 15.999], [-1.416, 1.875, 15.967], [-0.123, 4.318, 16.284], [-5.705, 0.284, 16.415], [-11.648, 2.261, 16.452], [-8.5, 5.677, 16.887], [-2.73, 3.573, 16.85], [-14.355, 1.568, 16.907], [-11.256, 4.943, 17.321], [-5.49, 2.902, 17.307], [-17.044, 0.805, 17.231], [-9.84, 1.17, 17.83], [-4.027, 5.25, 17.841], [-15.684, 3.244, 17.796], [-14.294, 5.242, 18.171], [-8.468, 3.198, 18.157], [-2.647, 1.11, 18.141], [-12.444, 0.828, 18.372], [-6.61, 4.947, 18.316], [-0.789, 2.873, 18.303], [-5.215, 0.97, 18.757], [-16.874, 5.062, 18.715], [-11.04, 3.017, 18.764], [-3.797, 3.132, 19.175], [-15.445, 1.103, 19.189], [-9.616, 5.201, 19.213], [-1.962, 4.876, 19.364], [-13.606, 2.848, 19.381], [-7.777, 0.796, 19.375], [-6.418, 2.819, 19.705], [-0.589, 0.75, 19.691], [-12.224, 4.857, 19.739], [-4.977, 5.181, 20.217], [-16.596, 3.146, 20.218], [-10.787, 1.086, 20.243], [-7.716, 4.486, 20.664], [-1.9, 2.4, 20.636], [-13.535, 0.367, 20.674], [-10.46, 3.755, 21.103], [-4.662, 1.716, 21.081], [-16.267, 5.786, 21.072], [-9.033, 6.136, 21.617], [-3.212, 4.069, 21.574], [-14.844, 2.029, 21.603], [-13.47, 4.062, 21.947], [-7.658, 2.005, 21.929], [-1.832, 6.08, 21.922], [-11.617, 5.8, 22.157], [-5.828, 3.761, 22.109], [-17.411, 1.675, 22.102], [-4.408, 5.926, 22.533], [-15.99, 3.872, 22.578], [-10.21, 1.823, 22.593], [-2.997, 1.939, 22.946], [-14.656, 6.06, 23.014], [-8.822, 4.019, 22.994], [-1.14, 3.668, 23.117], [-12.787, 1.657, 23.133], [-6.987, 5.777, 23.201], [-5.615, 1.623, 23.468], [-17.21, 5.676, 23.464], [-11.411, 3.682, 23.503], [-4.136, 4.018, 23.969], [-15.792, 1.991, 24.052], [-9.938, 6.06, 24.081], [-6.94, 3.292, 24.427], [-1.084, 1.202, 24.403], [-12.682, 5.39, 24.472]]}, "structure_relaxed_in_r2scan": {"lattice_angstrom": [[0.0, 6.152, 0.0], [-17.433, 0.0, 0.0], [3.989, 1.509, 43.383]], "species": ["Al", "Al", "Al", "Cu", "Cu", "Cu", "Al", "Al", "Cu", "Cu", "Al", "Cu", "Cu", "Cu", "Cu", "Al", "Al", "Cu", "Al", "Cu", "Cu", "Al", "Cu", "Al", "Al", "Cu", "Ga", "Al", "Al", "Sb", "Al", "Sb", "Al", "Sb", "Sb", "Sb", "Ga", "Sb", "Sb", "Ga", "Ga", "Sb", "Ga", "Sb", "Al", "Al", "Al", "Sb", "Sb", "Sb", "Al", "Sb", "Ga", "Sb", "Sb", "Ga", "Ga", "Sb", "Ga", "Sb", "Al", "Sb", "Al", "Sb", "Al", "Sb", "Al", "Ga", "Sb", "Ga", "Sb", "Ga", "Sb", "Ga", "Sb", "Sb", "Al", "Sb", "Al", "Sb", "Al", "Sb", "Al", "Ga", "Sb", "Ga", "Sb", "Ga", "Sb", "Ga", "Sb", "Sb", "Al", "Sb", "Al", "Sb", "Al", "Sb", "Al", "Ga", "Sb", "Ga", "Sb", "Ga", "Sb", "Ga", "Sb", "Sb", "Al", "Sb", "Sb", "Al", "Al", "Sb", "Al", "Ga", "Ga", "Sb", "Sb", "Ga", "Ga", "Sb", "Sb", "Sb", "Al", "Sb", "Al", "Sb", "Sb", "Al", "Al", "Al", "Cu", "Al", "Al", "Al", "Cu", "Cu", "Cu", "Al", "Al", "Al", "Cu", "Cu", "Cu", "Cu", "Cu", "Cu", "Cu", "Cu", "Al", "Al", "Al", "Cu", "Cu", "Cu", "Al", "Al", "Al", "Al", "Al", "Al", "Al", "Al", "Al", "Cu", "Cu", "Cu", "Al", "Al", "Al", "Cu", "Cu", "Cu", "Cu", "Cu", "Cu", "Cu", "Cu", "Cu", "Al", "Al", "Al", "Cu", "Cu", "Cu", "Al", "Al", "Al", "Al", "Al", "Al", "Al", "Al", "Al", "Cu", "Cu", "Cu", "Al", "Al", "Al", "Cu", "Cu", "Cu", "Cu", "Cu", "Cu", "Cu", "Cu", "Cu", "Al", "Al", "Al", "Cu", "Cu", "Cu", "Al", "Al", "Al", "Al", "Al", "Al"], "cartesian_positions_angstrom": [[-7.79, 5.142, -18.547], [-13.641, 1.012, -18.477], [-1.857, 3.098, -18.361], [-0.588, 5.516, -18.06], [-6.416, 1.333, -18.074], [-12.179, 3.473, -17.94], [-16.763, 1.457, -17.827], [-5.044, 3.346, -17.77], [-8.954, 1.069, -17.695], [-3.186, 5.107, -17.622], [-10.912, 5.596, -17.519], [-14.684, 3.104, -17.458], [-7.497, 3.234, -17.039], [-13.378, 5.321, -16.806], [-1.781, 1.102, -16.804], [-10.006, 3.098, -16.718], [-15.909, 5.062, -16.64], [-6.154, 5.378, -16.609], [-4.346, 0.935, -16.487], [-8.739, 5.207, -16.26], [-14.84, 1.059, -16.162], [-12.406, 1.58, -16.158], [-3.208, 3.06, -16.133], [-1.578, 4.871, -15.862], [-7.504, 1.165, -15.717], [-10.112, 0.908, -15.447], [-17.03, 0.909, -15.129], [-6.898, 3.491, -14.572], [-14.864, 2.734, -14.42], [-4.488, 4.807, -14.545], [-1.607, 2.331, -14.523], [-12.999, 4.597, -14.259], [-10.954, 2.836, -14.032], [-17.118, 4.377, -14.001], [-9.106, 4.77, -13.783], [-6.542, 1.714, -12.242], [-4.438, 0.022, -12.128], [-15.17, 1.515, -11.996], [-2.162, 1.453, -12.067], [-13.07, 6.031, -11.981], [-17.356, 6.156, -11.863], [-10.99, 1.52, -11.757], [-8.7, 0.224, -11.751], [-4.364, 4.642, -9.904], [-2.194, 3.071, -9.893], [-6.512, 3.059, -9.889], [-15.226, 3.024, -9.787], [-13.103, 4.615, -9.743], [-17.413, 4.556, -9.762], [-8.673, 4.638, -9.747], [-10.904, 3.155, -9.697], [-2.193, 1.546, -7.671], [-4.352, 6.133, -7.662], [-6.51, 1.548, -7.662], [-15.269, 1.512, -7.605], [-0.022, 6.148, -7.621], [-13.08, 6.172, -7.604], [-10.879, 1.523, -7.593], [-8.68, 0.015, -7.593], [-13.075, 4.62, -5.448], [-15.254, 3.076, -5.448], [-8.716, 4.62, -5.448], [-10.896, 3.076, -5.448], [-4.358, 4.62, -5.448], [-6.537, 3.076, -5.448], [0.0, 4.62, -5.448], [-2.179, 3.076, -5.448], [-13.075, 0.0, -3.269], [-15.254, 1.532, -3.269], [-8.716, 0.0, -3.269], [-10.896, 1.532, -3.269], [-4.358, 0.0, -3.269], [-6.537, 1.532, -3.269], [0.0, 0.0, -3.269], [-2.179, 1.532, -3.269], [-13.075, 4.62, -1.09], [-15.254, 3.076, -1.09], [-8.716, 4.62, -1.09], [-10.896, 3.076, -1.09], [-4.358, 4.62, -1.09], [-6.537, 3.076, -1.09], [0.0, 4.62, -1.09], [-2.179, 3.076, -1.09], [-13.075, 0.0, 1.09], [-15.254, 1.532, 1.09], [-8.716, 0.0, 1.09], [-10.896, 1.532, 1.09], [-4.358, 0.0, 1.09], [-6.537, 1.532, 1.09], [0.0, 0.0, 1.09], [-2.179, 1.532, 1.09], [-13.075, 4.62, 3.269], [-15.254, 3.076, 3.269], [-8.716, 4.62, 3.269], [-10.896, 3.076, 3.269], [-4.358, 4.62, 3.269], [-6.537, 3.076, 3.269], [0.0, 4.62, 3.269], [-2.179, 3.076, 3.269], [-13.075, 0.0, 5.448], [-15.254, 1.532, 5.448], [-8.716, 0.0, 5.448], [-10.896, 1.532, 5.448], [-4.358, 0.0, 5.448], [-6.537, 1.532, 5.448], [0.0, 0.0, 5.448], [-2.179, 1.532, 5.448], [-8.709, 4.552, 7.539], [-2.134, 3.15, 7.563], [-4.36, 4.592, 7.562], [-13.132, 4.61, 7.604], [-10.935, 3.09, 7.604], [-6.524, 3.054, 7.659], [-17.382, 4.664, 7.684], [-15.269, 3.005, 7.75], [-8.636, 6.192, 9.577], [-4.373, 0.038, 9.634], [-10.892, 1.432, 9.669], [-2.199, 1.577, 9.679], [-13.143, 6.142, 9.771], [-17.409, 0.086, 9.867], [-6.507, 1.566, 9.924], [-15.242, 1.637, 10.157], [-8.62, 4.548, 11.709], [-10.718, 2.895, 11.87], [-12.855, 4.526, 11.857], [-2.445, 2.947, 11.944], [-4.23, 4.925, 11.947], [-0.585, 5.072, 12.27], [-6.746, 1.585, 12.679], [-14.838, 2.833, 12.789], [-9.288, 0.676, 13.098], [-2.277, 0.725, 13.245], [-6.39, 4.208, 13.414], [-12.15, 0.231, 13.634], [-0.548, 2.546, 13.752], [-4.776, 0.24, 13.982], [-16.302, 4.379, 14.018], [-10.734, 2.223, 14.158], [-15.042, 0.27, 14.455], [-9.386, 4.297, 14.485], [-3.515, 2.363, 14.542], [-13.352, 2.057, 14.615], [-7.338, 0.036, 14.611], [-0.221, 0.157, 14.738], [-5.969, 2.211, 14.884], [-11.894, 4.179, 14.969], [-10.427, 0.151, 15.448], [-16.206, 2.283, 15.364], [-4.689, 4.346, 15.461], [-8.596, 1.943, 15.614], [-2.726, 5.942, 15.616], [-14.403, 4.067, 15.607], [-7.247, 3.983, 15.875], [-13.008, 6.045, 16.014], [-1.432, 1.864, 15.977], [-0.111, 4.303, 16.271], [-5.708, 0.283, 16.418], [-11.643, 2.24, 16.462], [-8.5, 5.666, 16.888], [-2.724, 3.582, 16.841], [-14.348, 1.562, 16.908], [-11.254, 4.942, 17.326], [-5.491, 2.908, 17.308], [-17.032, 0.805, 17.212], [-9.838, 1.163, 17.828], [-4.018, 5.253, 17.832], [-15.684, 3.238, 17.784], [-14.29, 5.236, 18.142], [-8.459, 3.201, 18.152], [-2.645, 1.105, 18.15], [-12.426, 0.833, 18.388], [-6.588, 4.96, 18.289], [-0.77, 2.875, 18.285], [-5.218, 0.966, 18.758], [-16.875, 5.057, 18.708], [-11.042, 3.012, 18.766], [-3.808, 3.117, 19.162], [-15.472, 1.084, 19.179], [-9.642, 5.184, 19.224], [-1.969, 4.869, 19.378], [-13.631, 2.848, 19.376], [-7.784, 0.787, 19.365], [-6.427, 2.813, 19.698], [-0.593, 0.74, 19.69], [-12.232, 4.841, 19.753], [-4.977, 5.161, 20.199], [-16.602, 3.135, 20.205], [-10.784, 1.078, 20.245], [-7.716, 4.482, 20.654], [-1.903, 2.398, 20.625], [-13.534, 0.365, 20.676], [-10.45, 3.752, 21.105], [-4.665, 1.723, 21.069], [-16.265, 5.793, 21.058], [-9.018, 6.135, 21.603], [-3.204, 4.073, 21.565], [-14.845, 2.037, 21.583], [-13.462, 4.056, 21.935], [-7.651, 2.006, 21.927], [-1.825, 6.084, 21.92], [-11.591, 5.8, 22.151], [-5.814, 3.768, 22.088], [-17.386, 1.69, 22.093], [-4.42, 5.916, 22.523], [-15.999, 3.877, 22.559], [-10.206, 1.815, 22.579], [-3.025, 1.922, 22.934], [-14.684, 6.045, 23.006], [-8.842, 4.002, 23.011], [-1.151, 3.662, 23.12], [-12.79, 1.648, 23.105], [-6.992, 5.765, 23.196], [-5.616, 1.618, 23.451], [-17.219, 5.683, 23.444], [-11.413, 3.664, 23.496], [-4.137, 4.007, 23.956], [-15.806, 1.993, 24.035], [-9.919, 6.055, 24.068], [-6.946, 3.284, 24.415], [-1.089, 1.204, 24.394], [-12.679, 5.372, 24.448]]}}], "run_times": ["structure search with the learned potential PET-MAD, 4 runs (203 to 222 atoms): 929 to 1,396 s each on 16 vCPUs (AMD EPYC, Intel Xeon).", "r²SCAN relaxation in our DFT code, 4 runs (203 to 222 atoms): 131 to 466 s each on 60 vCPUs (AMD EPYC, Intel Xeon).", "r²SCAN single point in our DFT code (204 atoms): 418 s on 60 vCPUs (AMD EPYC).", "r²SCAN single point in our DFT code, 3 runs (203 to 222 atoms): 190 to 227 s each on 60 vCPUs (AMD EPYC, Intel Xeon)."]}